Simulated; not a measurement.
{"formula": "SnSb4Se7", "space_group": "P-3m1", "property": "Mössbauer parameters", "of": {"nucleus": "121Sb"}, "method": {"name": "r²SCAN+rVV10", "program": "dft", "known_error": "In our tests its isomer shifts missed 16 measured ones by 0.5 mm/s on average, and its quadrupole couplings missed 83 measured ones of various elements, three of them Sb's, by 10% in the median."}, "notes": ["The parameters are for atoms at rest. Velocities are for the γ ray of 37.13 keV. The coupling is eQVzz, for the ground level's tabulated quadrupole moment Q of −543 mb (Stone, IAEA, INDC(NDS)-0833, 2021). A site's number counts its element's sites in the structure's order.", "The isomer shift is against InSb, from the density at the nucleus by a straight line that is fitted to the measured shifts of 16 sites. In our tests that line put InSb itself at +0.47 mm/s, and not at zero. How well it ranks similar crystals hasn't been tested.", "Spin–orbit coupling is left out, which can move the gradients at and beside Sn and Sb. In our tests it moved some heavy elements' by next to nothing, and Bi's in Bi₂Se₃ by over half.", "The remaining notes are on the crystal's structure and ground state.", "The ground state's two gaps alone don't show whether spin–orbit coupling has inverted the bands."], "caution": "The crystal's structure or ground state is in some doubt; see the notes after the results.", "values": {"sites": {"Sb1": {"isomer_shift_mm_per_s": -7.24, "quadrupole_coupling_mm_per_s": 0.76, "Vzz_1e21_V_per_m2": -1.74, "asymmetry": 0, "Vzz_axis": "along c"}, "Sb2": {"isomer_shift_mm_per_s": -7.27, "quadrupole_coupling_mm_per_s": 0.51, "Vzz_1e21_V_per_m2": -1.16, "asymmetry": 0, "Vzz_axis": "along c"}}, "mean_isomer_shift_mm_per_s": -7.25}, "structure": {"cell": {"a": 4.059, "c": 22.803}, "sites": [["Sn", "1a", 0, 0, 0], ["Sb", "2d", "1/3", "2/3", 0.1619], ["Sb", "2d", "1/3", "2/3", 0.4182], ["Se", "1b", 0, 0, 0.5], ["Se", "2c", 0, 0, 0.2283], ["Se", "2d", "1/3", "2/3", 0.649], ["Se", "2d", "1/3", "2/3", 0.9211]], "relaxed_in": "r²SCAN+rVV10", "starting_structure": "a calculated one from the Alexandria database"}, "ground_state": {"method": "r²SCAN+rVV10", "program": "dft", "energy_above_hull_meV_per_atom": 22, "magnetic_order": "none"}, "notes_on_the_results": {"notes": ["By Löwdin's projections, Sb1's valence shell holds 1.93 s and 2.48 p electrons, of which the p orbital along the axis of Vzz holds 0.83 electrons, and the two across it 0.82 each on average; Sb2's valence shell holds 1.93 s and 2.47 p electrons, of which the p orbital along the axis of Vzz holds 0.83 electrons, and the two across it 0.82 each on average. These counts move charge from anions to cations, so they compare only between sites with like neighbours, and to about 0.03 electron. In our tests an imbalance of under 0.2 electron followed the gradient poorly. In a few test crystals an s electron was worth about −19 mm/s of shift, and a p electron +1.", "The remaining notes are on the crystal's structure and ground state.", "Another structure of this formula, one built by analogy with a form of SnSb₄S₇, in space group P2_1/m, lies 14 meV per atom below the crystal.", "In r²SCAN+rVV10, a gap as narrow as this crystal's is often half the real one, or less."]}, "run_times": {"this_property": ["r²SCAN+rVV10 single point with electric field gradients (12 atoms, 144 k-points): 29 s on 4 vCPUs (AMD EPYC).", "r²SCAN+rVV10 single point (12 atoms, 144 k-points): 40 s on 4 vCPUs (AMD EPYC).", "Together these used 4.6 vCPU-minutes."]}}